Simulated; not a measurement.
{"formula": "K2SrOsO6", "space_group": "I4/m", "property": "spin–orbit splittings at the band edges", "method": {"name": "r²SCAN with spin–orbit coupling", "program": "dft", "known_error": "In our tests on 11 semiconductors with no atom heavier than tellurium, r²SCAN's split-off energies were typically 5% under the measured ones (in Carrier and Wei, arXiv:cond-mat/0403409), while its gaps are usually too narrow, and its spin splittings have had only one test against measurement (Sakano et al., arXiv:1205.3005)."}, "notes": ["The bands, and so the gap, were made self-consistent with spin–orbit coupling, with no atom moved.", "The crystal has an inversion, which with time reversal keeps every level twofold, so no band's spins are split.", "Coordinates of k are in the reciprocal axes of the conventional cell.", "The remaining notes are on the crystal's structure and ground state.", "The gap in r²SCAN is typically 20 to 30% too narrow, by our tests."], "values": {"r²SCAN_gap_without_the_coupling_eV": 1.32, "r²SCAN_gap_with_the_coupling_eV": 1.27, "valence_top_at": "Γ", "conduction_bottom_at": "zone-boundary point k = (0.5, 0.5, 0)", "valence_spin_splitting_meV": 0, "valence_spin_splitting_coefficient_α_eV_Å": 0, "conduction_spin_splitting_meV": 0, "conduction_spin_splitting_coefficient_α_eV_Å": 0}, "structure": {"cell": {"a": 6.012, "c": 8.588}, "sites": [["K", "4d", 0, 0.5, 0.25], ["Sr", "2a", 0, 0, 0], ["Os", "2b", 0, 0, 0.5], ["O", "4e", 0, 0, 0.2848], ["O", "8h", 0.2527, 0.3183, 0]], "relaxed_in": "r²SCAN", "starting_structure": "a guess, made by putting other elements into another crystal's structure, and relaxing or resizing it with learned potentials"}, "ground_state": {"method": "r²SCAN", "program": "dft", "energy_above_hull_meV_per_atom": 0, "magnetic_order": "none"}, "notes_on_the_results": {"notes": ["Without the coupling, neither edge is a threefold level that lies clear of the other bands, so no split-off energy is given."]}, "run_times": {"this_property": ["r²SCAN+SOC single point with band energies (10 atoms, 4×4×4 k-mesh, with a search for the band edges over many further k-points): 6 s on 16 vCPUs (Intel Xeon)."]}}